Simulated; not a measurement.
{"material": "amorphous Si₆₂B₃₈ oxide", "family": "silicate glasses and oxynitrides", "design": {"base": "Si", "second": "B", "second_percent": 38, "third": null, "third_percent": 0, "fourth": null, "fourth_percent": 0, "nitrogen": 0}, "nominal_atomic_percent": {"B": 13.52, "O": 64.41, "Si": 22.06}, "method": "One cell of this glass, which learned potentials quenched from the melt and DFT then relaxed. One cell's values scatter about the glass's. Springs kept the hot anions from pairing. So fast a quench leaves more disorder than a real glass has, and the composition may really crystallise or unmix. VASP then calculated the cells in r²SCAN+rVV10 at one k-point, without spin. A cell counts as relaxed if no force is over 0.15 eV/Å. A learned potential proposes how the ions follow a strain or a field, and directions in which it slides are pinned. That can leave one cell's modulus a fifth too high. The moduli are Voigt's averages, an upper bound. Neighbours are counted within 1.32 times the cation's usual distance to its three nearest anions, and their means are over the cations. The mean bond length averages each kind of bond's median. The formation energy is from the elements' crystals and molecules, whose runs had their own cutoff and k-meshes, with no correction. The electrons' responses are plain r²SCAN's. The spectrum is of independent electrons on a finer mesh, with the empty bands raised by HSE06's shift. Tauc's line is fitted where α is 30,000 to 200,000 per cm, and no gap is given where it ends well below the cells' lowest transitions. The index is at 633 nm, from ε∞ in a finite field, with that spectrum's dispersion.", "check_against_measurements": {"summary": "Against measurements on dense films and bulk glasses of oxides and oxynitrides, this method's mean error, and its root-mean-square error in a change, were: density 1% low and 5% (45 cases); Young's modulus 18% low and 21% (29 cases); index 1% high and 3% (34 cases); dielectric constant κ 3% low and 37% (76 cases); Tauc gap 13% low and 23% (31 cases, and 1 with no value). Over amorphous materials of all sorts, they were 1% high and 2% for 50 bond lengths, and 1% high and 13% for 53 coordination numbers. No formation energy or thermal conductivity was compared.", "properties": {"density": {"bar": "met", "least_change_taken_as_resolved": "12%"}, "Young's modulus": {"bar": "missed, with an error in a change of 21% (23% among films), against a bar of 11% and 64% for predicting no change", "least_change_taken_as_resolved": "26%"}, "refractive index": {"bar": "missed, with an error in a change of 4.1% among films, against a bar of 3.5% and 19% for predicting no change", "least_change_taken_as_resolved": "7%"}, "dielectric constant κ": {"bar": "missed, with an error in a change of 37% (45% among films), against a bar of 15% and 90% for predicting no change", "least_change_taken_as_resolved": "57%"}, "Tauc gap": {"bar": "missed, with an error in a change of 23%, against a bar of 9% and 39% for predicting no change", "least_change_taken_as_resolved": "26%"}, "mean bond length": {"bar": "missed, with an error in a change of 2.7% among films, against a bar of 2% and 22% for predicting no change", "least_change_taken_as_resolved": "4%"}, "mean coordination number": {"bar": "missed, with an error in a change of 13% (15% among films), against a bar of 10% and 69% for predicting no change", "least_change_taken_as_resolved": "17%"}}}, "atoms_in_the_cell": {"B": 14, "O": 67, "Si": 23}, "density_g_per_cm3": 2.036, "youngs_modulus_gpa": 40.255, "mean_coordination": 3.595, "mean_bond_length_angstrom": 1.542, "formation_energy_ev_per_atom": -2.802, "static_dielectric_constant": 3.562, "refractive_index": 1.45, "tauc_gap_ev": 8.345, "bulk_modulus_gpa": 24.017, "shear_modulus_gpa": 16.489, "electronic_dielectric_constant": 2.081, "hse06_gap_between_levels_at_gamma_ev": 7.398, "failures": [], "structure_from_the_learned_potential": {"cubic_cell_side_angstrom": 11.498, "positions_angstrom": {"B": [[0.645, 5.866, 3.363], [10.951, 0.923, 3.373], [4.832, 10.827, 9.602], [5.873, 0.647, 2.949], [0.558, 7.484, 5.182], [8.616, 9.447, 1.621], [11.475, 7.156, 10.951], [10.128, 5.973, 7.443], [9.489, 7.443, 5.586], [4.139, 4.621, 11.15], [1.881, 3.593, 2.743], [2.718, 10.12, 2.13], [0.548, 6.536, 8.635], [10.229, 10.912, 6.988]], "O": [[5.672, 11.254, 10.611], [1.533, 8.361, 5.591], [3.033, 3.545, 3.459], [4.374, 6.325, 8.78], [2.242, 11.388, 1.956], [11.26, 0.771, 2.053], [1.851, 6.295, 8.841], [1.617, 2.568, 1.881], [1.714, 11.002, 5.938], [8.376, 1.869, 8.446], [3.49, 10.777, 9.833], [10.848, 0.491, 6.586], [4.52, 2.714, 5.3], [4.475, 3.627, 0.503], [0.991, 6.292, 4.613], [6.044, 7.907, 10.415], [8.031, 10.516, 4.602], [1.222, 1.088, 11.325], [1.232, 7.064, 0.018], [8.156, 0.947, 10.863], [7.794, 9.183, 0.546], [11.381, 6.739, 2.625], [7.16, 4.159, 0.894], [11.466, 6.304, 7.419], [0.477, 1.124, 4.272], [9.292, 6.416, 6.482], [8.346, 5.767, 10.694], [5.331, 10.437, 8.398], [1.019, 4.658, 2.823], [6.935, 6.78, 1.157], [1.345, 9.465, 10.505], [6.193, 2.508, 7.131], [6.149, 1.761, 0.858], [2.839, 4.21, 7.597], [9.674, 9.89, 7.358], [2.049, 9.3, 7.98], [9.707, 5.153, 8.442], [6.095, 2.153, 9.751], [8.68, 10.729, 2.07], [5.582, 3.567, 2.874], [8.349, 7.963, 5.052], [10.735, 7.858, 5.196], [9.249, 3.382, 10.346], [10.413, 7.43, 0.226], [4.658, 1.242, 3.181], [10.615, 1.248, 9.792], [3.246, 4.399, 10.143], [3.881, 9.531, 6.229], [7.284, 4.262, 8.78], [7.1, 1.129, 3.364], [5.27, 8.685, 1.327], [9.171, 5.734, 1.75], [5.253, 0.251, 6.131], [5.907, 10.916, 2.37], [3.683, 1.746, 7.634], [6.484, 9.376, 6.357], [3.665, 9.835, 3.091], [9.672, 0.905, 3.821], [1.433, 2.522, 9.056], [2.297, 9.051, 1.388], [1.413, 2.151, 6.459], [11.247, 7.022, 9.621], [4.737, 5.837, 11.304], [3.496, 8.056, 10.646], [9.331, 8.453, 2.258], [6.111, 8.793, 3.855], [1.155, 0.01, 8.897]], "Si": [[7.268, 9.14, 4.967], [5.86, 3.312, 1.298], [1.247, 1.066, 1.437], [8.348, 0.065, 3.418], [7.904, 5.575, 0.751], [8.653, 4.683, 9.551], [2.334, 2.66, 7.702], [4.429, 2.771, 3.702], [6.526, 1.097, 10.92], [10.078, 7.086, 1.769], [6.968, 2.701, 8.493], [0.722, 1.27, 9.809], [9.136, 1.821, 9.895], [2.138, 8.396, 11.433], [2.055, 10.239, 9.284], [2.273, 9.538, 6.389], [4.898, 1.772, 6.541], [6.538, 8.169, 0.457], [0.777, 0.81, 5.828], [4.681, 7.051, 10.217], [3.09, 5.289, 8.78], [5.218, 10.258, 6.792], [5.21, 9.509, 2.714]]}}, "structure_relaxed_by_dft": {"cubic_cell_side_angstrom": 11.509, "positions_angstrom": {"B": [[0.644, 5.87, 3.365], [10.967, 0.92, 3.37], [4.84, 10.834, 9.614], [5.872, 0.655, 2.934], [0.56, 7.489, 5.195], [8.617, 9.457, 1.627], [11.482, 7.178, 10.96], [10.13, 5.991, 7.463], [9.494, 7.468, 5.604], [4.152, 4.618, 11.144], [1.887, 3.602, 2.745], [2.726, 10.13, 2.137], [0.551, 6.552, 8.645], [10.242, 10.901, 6.986]], "O": [[5.677, 11.256, 10.63], [1.533, 8.367, 5.607], [3.036, 3.551, 3.468], [4.376, 6.339, 8.775], [2.248, 11.395, 1.953], [11.281, 0.775, 2.049], [1.848, 6.289, 8.865], [1.624, 2.57, 1.89], [1.734, 11.005, 5.954], [8.389, 1.858, 8.465], [3.496, 10.773, 9.84], [10.871, 0.47, 6.594], [4.525, 2.705, 5.303], [4.486, 3.629, 0.496], [0.989, 6.299, 4.618], [6.043, 7.923, 10.42], [8.032, 10.545, 4.616], [1.244, 1.096, 11.334], [1.226, 7.079, 0.025], [8.166, 0.941, 10.884], [7.786, 9.198, 0.556], [11.374, 6.738, 2.635], [7.159, 4.165, 0.883], [11.475, 6.316, 7.43], [0.486, 1.094, 4.275], [9.282, 6.459, 6.522], [8.343, 5.773, 10.697], [5.344, 10.465, 8.403], [1.028, 4.671, 2.819], [6.931, 6.791, 1.146], [1.345, 9.476, 10.525], [6.201, 2.485, 7.143], [6.161, 1.76, 0.865], [2.834, 4.215, 7.589], [9.68, 9.88, 7.342], [2.041, 9.302, 7.998], [9.718, 5.156, 8.456], [6.108, 2.141, 9.764], [8.682, 10.738, 2.085], [5.583, 3.577, 2.872], [8.364, 7.989, 5.048], [10.746, 7.862, 5.215], [9.249, 3.382, 10.357], [10.418, 7.438, 0.231], [4.658, 1.257, 3.169], [10.633, 1.254, 9.816], [3.269, 4.392, 10.126], [3.889, 9.524, 6.254], [7.29, 4.253, 8.786], [7.101, 1.131, 3.358], [5.267, 8.694, 1.328], [9.167, 5.741, 1.745], [5.242, 0.242, 6.123], [5.897, 10.934, 2.352], [3.686, 1.746, 7.642], [6.493, 9.387, 6.365], [3.672, 9.845, 3.105], [9.683, 0.915, 3.813], [1.433, 2.527, 9.059], [2.315, 9.057, 1.393], [1.416, 2.143, 6.463], [11.259, 7.056, 9.626], [4.743, 5.841, 11.295], [3.494, 8.06, 10.653], [9.332, 8.458, 2.259], [6.13, 8.825, 3.85], [1.165, 0.016, 8.911]], "Si": [[7.279, 9.161, 4.974], [5.866, 3.312, 1.297], [1.262, 1.069, 1.438], [8.357, 0.075, 3.427], [7.901, 5.583, 0.743], [8.659, 4.684, 9.558], [2.336, 2.661, 7.705], [4.432, 2.781, 3.705], [6.533, 1.087, 10.939], [10.079, 7.092, 1.772], [6.978, 2.689, 8.503], [0.732, 1.276, 9.824], [9.149, 1.815, 9.917], [2.141, 8.404, 11.451], [2.055, 10.246, 9.301], [2.28, 9.537, 6.408], [4.901, 1.764, 6.545], [6.534, 8.185, 0.451], [0.787, 0.796, 5.832], [4.682, 7.063, 10.216], [3.095, 5.296, 8.773], [5.224, 10.266, 6.801], [5.214, 9.524, 2.712]]}}, "run_times": ["melt and quench on the learned potential PET-MAD-S 1.6 (with VASP's single points, to correct its pressure), 6 runs (101 to 104 atoms): 5,650 to 7,443 s each on 4 vCPUs (AMD EPYC).", "r²SCAN+rVV10 relaxation in VASP, 6 runs (101 to 104 atoms): 232 to 429 s each on 16 vCPUs (AMD EPYC, Intel Xeon).", "r²SCAN response to a field in VASP, 4 runs (101 to 104 atoms): 1,129 to 1,449 s each on 16 vCPUs (AMD EPYC).", "r²SCAN response to a field in VASP (again, by damped steps, as the Born charges had missed their sum rule), 4 runs (101 to 104 atoms): 959 to 2,070 s each on 16 vCPUs (AMD EPYC, Intel Xeon).", "r²SCAN+rVV10 force constants in VASP, 4 runs (101 to 104 atoms): 422 to 773 s each on 16 vCPUs (AMD EPYC, Intel Xeon).", "r²SCAN+rVV10 elastic constants in VASP, 6 runs (101 to 104 atoms): 752 to 1,193 s each on 16 vCPUs (AMD EPYC).", "HSE06 levels in VASP, 4 runs (101 to 104 atoms): 120 to 221 s each on 16 vCPUs (AMD EPYC, Intel Xeon).", "r²SCAN optical spectrum in VASP, 4 runs (101 to 104 atoms): 351 to 750 s each on 16 vCPUs (AMD EPYC, Intel Xeon)."]}